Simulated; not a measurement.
{"formula": "Cu2AuGa", "space_group": "I-4m2", "property": "plasma frequency and Fermi velocity", "method": {"name": "r²SCAN", "program": "The DFT code and BoltzTraP2 26.3.1", "known_error": "In our tests on 28 metals, its plasma frequencies missed the measured ones by 13% in the median and were mostly too high, most of all in the magnets Fe and FeSn, at 1.7 and 2.6 times the measured."}, "notes": ["BoltzTraP2 interpolated the bands from 301 irreducible k-points. The sums over the Fermi surface are at 300 K, without spin–orbit coupling. The plasma frequency is Drude's, unscreened. All electrons are taken to have one mean free path λ, which isn't calculated. Correlations that make electrons heavier are left out."], "values": {"plasma_frequency_eV": 8.03, "rms_fermi_velocity_1e5_m_per_s": 10.6, "resistivity_times_mean_free_path_1e-16_ohm_m2": 8.31, "lowest_plasma_frequency_eV": 7.84, "highest_plasma_frequency_eV": 8.12, "resistivity_times_mean_free_path_along_best_axis_1e-16_ohm_m2": 8.31, "resistivity_times_mean_free_path_along_worst_axis_1e-16_ohm_m2": 8.32}, "structure": {"cell": {"a": 3.784, "c": 7.716}, "sites": [["Cu", "2a", 0, 0, 0], ["Cu", "2c", 0, 0.5, 0.25], ["Au", "2b", 0, 0, 0.5], ["Ga", "2d", 0, 0.5, 0.75]], "relaxed_in": "r²SCAN", "starting_structure": "a calculated one from the Alexandria database"}, "ground_state": {"method": "r²SCAN", "program": "dft", "energy_above_hull_meV_per_atom": 22, "magnetic_order": "none"}, "notes_on_the_results": {"notes": ["The plasma frequency is 8.12 eV in the ab plane and 7.84 along c, with a root mean square of 8.03. On their own k-mesh, these sums have 0.31 states per eV and atom at the Fermi level.", "The resistivity times λ is 8.31 × 10⁻¹⁶ Ω m² in the ab plane and 8.32 along c, with a harmonic mean of 8.31.", "The remaining notes are on the crystal's structure and ground state.", "Another structure of this formula, one from OQMD in space group Pmmn, lies 17 meV per atom below the crystal."]}, "run_times": {"this_property": ["r²SCAN single point with band energies, 3 runs (4 atoms, 864 k-points): from 12 s (bands at 163 k-points) to 16 s (bands at 301 k-points) on 4 vCPUs (AMD EPYC), summing to 43 s.", "BoltzTraP2, band interpolation and Boltzmann transport, 2 runs (4 atoms, 3 bands): 7 s (163 irreducible k-points) and 7 s (301 irreducible k-points) on 4 vCPUs (AMD EPYC).", "Together these used 3.8 vCPU-minutes."]}}